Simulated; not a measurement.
{"series": "Ions by the loss of Me from M(O)Me2, in the gas", "what_changes": "the central atom, M", "about": "These values are gathered from the members' own records, and the series may have further members that aren't given here. A pair of members is compared in the methods that have both. The methods disagree on it if two put it in opposite orders, each by more than any stated margin, and it's otherwise too close to tell if one is within that margin. Signs are counted likewise. A percentage is null where the mean size is within the margin. Agreement between methods doesn't show that they're right.", "quantities": [{"quantity": "the threshold at 0 K of dissociative attachment, with the electron on what is lost, in eV", "methods_and_checks": ["A threshold is the least energy that an electron has to bring for the parts at rest, with no barrier or resonance calculated, and a negative one means that the step gives out energy. Single points in PySCF, in a triple-zeta basis with diffuse functions (quadruple zeta for CCSD(T)), on ωB97X-D3(BJ) structures, with a shared spin–orbit shift and, unless the value is vertical, zero-point energy. A member may never have been made. Each ion has the lowest form that any start reached. Other isomers weren't searched for, and may lie lower. Thresholds of attachment aren't checked against measurements."], "members": [{"member": "e⁻ + V(O)Me2 → V(O)Me + CH3⁻", "ωB97M-V": 2.39, "PBE0-D3(BJ)": 2.51, "r²SCAN-D4": 2.71, "B2GP-PLYP-D3(BJ)": 2.68, "CCSD(T)": 2.63}, {"member": "e⁻ + Nb(O)Me2 → Nb(O)Me + CH3⁻", "ωB97M-V": 2.95, "PBE0-D3(BJ)": 2.98, "r²SCAN-D4": 2.98, "B2GP-PLYP-D3(BJ)": 3.02, "CCSD(T)": 2.95}, {"member": "e⁻ + Ta(O)Me2 → Ta(O)Me + CH3⁻", "note": "In ωB97M-V, Ta(O)Me is a mixture of spins (⟨S²⟩ is 0.50, against 0.00 for a pure singlet), and no energy is corrected for that.", "ωB97M-V": 3.32, "PBE0-D3(BJ)": 3.43, "r²SCAN-D4": 3.38, "B2GP-PLYP-D3(BJ)": 3.4, "CCSD(T)": 3.23}, {"member": "e⁻ + W(O)Me2 → W(O)Me + CH3⁻", "note": "The singlet of W(O)Me2 lies too close to its triplet to be sure of its spin.", "ωB97M-V": 3.26, "PBE0-D3(BJ)": 3.32, "r²SCAN-D4": 3.28, "B2GP-PLYP-D3(BJ)": 3.33, "CCSD(T)": 3.16}, {"member": "e⁻ + Si(O)Me2 → Si(O)Me + CH3⁻", "ωB97M-V": 3.62, "PBE0-D3(BJ)": 3.61, "r²SCAN-D4": 3.47, "B2GP-PLYP-D3(BJ)": 3.59, "CCSD(T)": 3.56}, {"member": "e⁻ + Ge(O)Me2 → Ge(O)Me + CH3⁻", "ωB97M-V": 2.81, "PBE0-D3(BJ)": 2.87, "r²SCAN-D4": 2.71, "B2GP-PLYP-D3(BJ)": 2.94, "CCSD(T)": 2.86}, {"member": "e⁻ + Sn(O)Me2 → Sn(O)Me + CH3⁻", "ωB97M-V": 2.25, "PBE0-D3(BJ)": 2.28, "r²SCAN-D4": 2.14, "B2GP-PLYP-D3(BJ)": 2.54, "CCSD(T)": 2.37}], "agreement": {"margin": 0.05, "all methods": {"on_each_member's_sign": {"agree": 7, "disagree": 0}, "on_each_pair's_order": {"agree": 20, "disagree": 0, "too_close_to_tell": 1}}, "PBE0-D3(BJ) against ωB97M-V": {"on_each_member's_sign": {"agree": 7, "disagree": 0}, "on_each_pair's_order": {"agree": 21, "disagree": 0}, "mean_difference": 0.0571, "mean_absolute_difference_as_percent_of_the_mean_size": 2.0, "mean_absolute_difference_in_changes_between_members_as_percent_of_their_mean_size": 9.0}, "r²SCAN-D4 against ωB97M-V": {"on_each_member's_sign": {"agree": 7, "disagree": 0}, "on_each_pair's_order": {"agree": 20, "disagree": 0, "too_close_to_tell": 1}, "mean_difference": 0.01, "mean_absolute_difference_as_percent_of_the_mean_size": 3.8, "mean_absolute_difference_in_changes_between_members_as_percent_of_their_mean_size": 29.3}, "B2GP-PLYP-D3(BJ) against ωB97M-V": {"on_each_member's_sign": {"agree": 7, "disagree": 0}, "on_each_pair's_order": {"agree": 21, "disagree": 0}, "mean_difference": 0.129, "mean_absolute_difference_as_percent_of_the_mean_size": 4.7, "mean_absolute_difference_in_changes_between_members_as_percent_of_their_mean_size": 22.7}, "CCSD(T) against ωB97M-V": {"on_each_member's_sign": {"agree": 7, "disagree": 0}, "on_each_pair's_order": {"agree": 21, "disagree": 0}, "mean_difference": 0.0229, "mean_absolute_difference_as_percent_of_the_mean_size": 3.2, "mean_absolute_difference_in_changes_between_members_as_percent_of_their_mean_size": 24.1}}}, {"quantity": "the threshold at 0 K of dissociative ionisation, in eV", "methods_and_checks": ["A threshold is the least energy that an electron has to bring for the parts at rest, with no barrier or resonance calculated, and a negative one means that the step gives out energy. Single points in PySCF, in a triple-zeta basis with diffuse functions (quadruple zeta for CCSD(T)), on ωB97X-D3(BJ) structures, with a shared spin–orbit shift and, unless the value is vertical, zero-point energy. A member may never have been made. Each ion has the lowest form that any start reached. Other isomers weren't searched for, and may lie lower. The check that follows covers only the members that are marked as within it. On 16 measured thresholds of dissociative ionisation (of halomethanes, three hydrides and three carbonyls), ωB97M-V is off by a mean of 0.25 eV (2.1%), which passes the limit of 3% that was set beforehand, as do its trends."], "members": [{"member": "e⁻ + V(O)Me2 → V(O)Me⁺ + CH3 + 2 e⁻", "ωB97M-V": 10.24, "PBE0-D3(BJ)": 10.22, "r²SCAN-D4": 10.23, "B2GP-PLYP-D3(BJ)": 10.12, "CCSD(T)": 10.32}, {"member": "e⁻ + Nb(O)Me2 → Nb(O)Me⁺ + CH3 + 2 e⁻", "ωB97M-V": 10.24, "PBE0-D3(BJ)": 10.24, "r²SCAN-D4": 10.22, "B2GP-PLYP-D3(BJ)": 10.21, "CCSD(T)": 10.31}, {"member": "e⁻ + Ta(O)Me2 → Ta(O)Me⁺ + CH3 + 2 e⁻", "ωB97M-V": 10.74, "PBE0-D3(BJ)": 10.63, "r²SCAN-D4": 10.54, "B2GP-PLYP-D3(BJ)": 10.54, "CCSD(T)": 10.6}, {"member": "e⁻ + W(O)Me2 → W(O)Me⁺ + CH3 + 2 e⁻", "note": "The singlet of W(O)Me2 lies too close to its triplet to be sure of its spin.", "ωB97M-V": 10.89, "PBE0-D3(BJ)": 10.77, "r²SCAN-D4": 10.62, "B2GP-PLYP-D3(BJ)": 10.65, "CCSD(T)": 10.7}, {"member": "e⁻ + Si(O)Me2 → Si(O)Me⁺ + CH3 + 2 e⁻", "ωB97M-V": 11.76, "PBE0-D3(BJ)": 11.78, "r²SCAN-D4": 11.61, "B2GP-PLYP-D3(BJ)": 11.65, "CCSD(T)": 11.74}, {"member": "e⁻ + Ge(O)Me2 → Ge(O)Me⁺ + CH3 + 2 e⁻", "ωB97M-V": 10.9, "PBE0-D3(BJ)": 10.87, "r²SCAN-D4": 10.71, "B2GP-PLYP-D3(BJ)": 10.75, "CCSD(T)": 10.88}, {"member": "e⁻ + Sn(O)Me2 → Sn(O)Me⁺ (rearranged) + CH3 + 2 e⁻", "note": "Sn(O)Me⁺ has 1 stretched or broken Sn–C bond (3.29 Å) and 1 new O–C contact at a bonding distance (1.43 Å). So this value isn't comparable with an intact ion's.", "ωB97M-V": 7.57, "PBE0-D3(BJ)": 7.61, "r²SCAN-D4": 7.6, "B2GP-PLYP-D3(BJ)": 7.6, "CCSD(T)": 7.77}], "agreement": {"margin": 0.05, "all methods": {"on_each_member's_sign": {"agree": 7, "disagree": 0}, "on_each_pair's_order": {"agree": 19, "disagree": 0, "too_close_to_tell": 2}}, "PBE0-D3(BJ) against ωB97M-V": {"on_each_member's_sign": {"agree": 7, "disagree": 0}, "on_each_pair's_order": {"agree": 19, "disagree": 0, "too_close_to_tell": 2}, "mean_difference": -0.0314, "mean_absolute_difference_as_percent_of_the_mean_size": 0.5, "mean_absolute_difference_in_changes_between_members_as_percent_of_their_mean_size": 5.3}, "r²SCAN-D4 against ωB97M-V": {"on_each_member's_sign": {"agree": 7, "disagree": 0}, "on_each_pair's_order": {"agree": 19, "disagree": 0, "too_close_to_tell": 2}, "mean_difference": -0.116, "mean_absolute_difference_as_percent_of_the_mean_size": 1.2, "mean_absolute_difference_in_changes_between_members_as_percent_of_their_mean_size": 10.0}, "B2GP-PLYP-D3(BJ) against ωB97M-V": {"on_each_member's_sign": {"agree": 7, "disagree": 0}, "on_each_pair's_order": {"agree": 19, "disagree": 0, "too_close_to_tell": 2}, "mean_difference": -0.117, "mean_absolute_difference_as_percent_of_the_mean_size": 1.2, "mean_absolute_difference_in_changes_between_members_as_percent_of_their_mean_size": 8.2}, "CCSD(T) against ωB97M-V": {"on_each_member's_sign": {"agree": 7, "disagree": 0}, "on_each_pair's_order": {"agree": 19, "disagree": 0, "too_close_to_tell": 2}, "mean_difference": -0.00286, "mean_absolute_difference_as_percent_of_the_mean_size": 1.0, "mean_absolute_difference_in_changes_between_members_as_percent_of_their_mean_size": 11.7}}}, {"quantity": "the threshold at 0 K of dissociative attachment, with the electron on what remains, in eV", "methods_and_checks": ["A threshold is the least energy that an electron has to bring for the parts at rest, with no barrier or resonance calculated, and a negative one means that the step gives out energy. Single points in PySCF, in a triple-zeta basis with diffuse functions (quadruple zeta for CCSD(T)), on ωB97X-D3(BJ) structures, with a shared spin–orbit shift and, unless the value is vertical, zero-point energy. A member may never have been made. Each ion has the lowest form that any start reached. Other isomers weren't searched for, and may lie lower. Thresholds of attachment aren't checked against measurements."], "members": [{"member": "e⁻ + V(O)Me2 → V(O)Me⁻ + CH3", "ωB97M-V": 1.27, "PBE0-D3(BJ)": 1.18, "r²SCAN-D4": 1.35, "B2GP-PLYP-D3(BJ)": 1.5, "CCSD(T)": 1.46}, {"member": "e⁻ + Nb(O)Me2 → Nb(O)Me⁻ + CH3", "note": "The doublet of Nb(O)Me⁻ lies too close to its quartet to be sure of its spin.", "ωB97M-V": 2.01, "PBE0-D3(BJ)": 1.92, "r²SCAN-D4": 1.89, "B2GP-PLYP-D3(BJ)": 2.08, "CCSD(T)": 1.97}, {"member": "e⁻ + Ta(O)Me2 → Ta(O)Me⁻ + CH3", "ωB97M-V": 2.13, "PBE0-D3(BJ)": 2.19, "r²SCAN-D4": 2.1, "B2GP-PLYP-D3(BJ)": 2.14, "CCSD(T)": 1.94}, {"member": "e⁻ + W(O)Me2 → W(O)Me⁻ + CH3", "note": "The singlet of W(O)Me2 lies too close to its triplet to be sure of its spin.", "ωB97M-V": 1.92, "PBE0-D3(BJ)": 2.07, "r²SCAN-D4": 2.02, "B2GP-PLYP-D3(BJ)": 1.96, "CCSD(T)": 1.79}, {"member": "e⁻ + Si(O)Me2 → Si(O)Me⁻ + CH3", "ωB97M-V": 1.75, "PBE0-D3(BJ)": 1.78, "r²SCAN-D4": 1.66, "B2GP-PLYP-D3(BJ)": 1.74, "CCSD(T)": 1.67}, {"member": "e⁻ + Ge(O)Me2 → Ge(O)Me⁻ + CH3", "ωB97M-V": 0.77, "PBE0-D3(BJ)": 0.84, "r²SCAN-D4": 0.67, "B2GP-PLYP-D3(BJ)": 0.78, "CCSD(T)": 0.78}, {"member": "e⁻ + Sn(O)Me2 → Sn(O)Me⁻ + CH3", "ωB97M-V": 0.08, "PBE0-D3(BJ)": 0.11, "r²SCAN-D4": -0.09, "B2GP-PLYP-D3(BJ)": 0.0, "CCSD(T)": 0.03}], "agreement": {"margin": 0.05, "all methods": {"on_each_member's_sign": {"agree": 6, "disagree": 1}, "on_each_pair's_order": {"agree": 19, "disagree": 1, "too_close_to_tell": 1}}, "PBE0-D3(BJ) against ωB97M-V": {"on_each_member's_sign": {"agree": 7, "disagree": 0}, "on_each_pair's_order": {"agree": 20, "disagree": 1}, "mean_difference": 0.0229, "mean_absolute_difference_as_percent_of_the_mean_size": 5.2, "mean_absolute_difference_in_changes_between_members_as_percent_of_their_mean_size": 11.5}, "r²SCAN-D4 against ωB97M-V": {"on_each_member's_sign": {"agree": 6, "disagree": 1}, "on_each_pair's_order": {"agree": 20, "disagree": 1}, "mean_difference": -0.0471, "mean_absolute_difference_as_percent_of_the_mean_size": 6.9, "mean_absolute_difference_in_changes_between_members_as_percent_of_their_mean_size": 13.8}, "B2GP-PLYP-D3(BJ) against ωB97M-V": {"on_each_member's_sign": {"agree": 6, "disagree": 0, "too_close_to_tell": 1}, "on_each_pair's_order": {"agree": 21, "disagree": 0}, "mean_difference": 0.0386, "mean_absolute_difference_as_percent_of_the_mean_size": 4.5, "mean_absolute_difference_in_changes_between_members_as_percent_of_their_mean_size": 12.1}, "CCSD(T) against ωB97M-V": {"on_each_member's_sign": {"agree": 6, "disagree": 0, "too_close_to_tell": 1}, "on_each_pair's_order": {"agree": 20, "disagree": 0, "too_close_to_tell": 1}, "mean_difference": -0.0414, "mean_absolute_difference_as_percent_of_the_mean_size": 6.9, "mean_absolute_difference_in_changes_between_members_as_percent_of_their_mean_size": 15.7}}}]}